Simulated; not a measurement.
{"material": "amorphous Si₆₉B₂₀Zn₁₁ oxide", "family": "silicate glasses and oxynitrides", "design": {"base": "Si", "second": "Zn", "second_percent": 11, "third": "B", "third_percent": 20, "fourth": null, "fourth_percent": 0, "nitrogen": 0}, "nominal_atomic_percent": {"B": 7.17, "O": 64.16, "Si": 24.73, "Zn": 3.94}, "method": "One cell of this glass, which learned potentials quenched from the melt and DFT then relaxed. One cell's values scatter about the glass's. Springs kept the hot anions from pairing. So fast a quench leaves more disorder than a real glass has, and the composition may really crystallise or unmix. VASP then calculated the cells in r²SCAN+rVV10 at one k-point, without spin. A cell counts as relaxed if no force is over 0.15 eV/Å. A learned potential proposes how the ions follow a strain or a field, and directions in which it slides are pinned. That can leave one cell's modulus a fifth too high. The moduli are Voigt's averages, an upper bound. Neighbours are counted within 1.32 times the cation's usual distance to its three nearest anions, and their means are over the cations. The mean bond length averages each kind of bond's median. The formation energy is from the elements' crystals and molecules, whose runs had their own cutoff and k-meshes, with no correction. The electrons' responses are plain r²SCAN's. The spectrum is of independent electrons on a finer mesh, with the empty bands raised by HSE06's shift. Tauc's line is fitted where α is 30,000 to 200,000 per cm, and no gap is given where it ends well below the cells' lowest transitions. The index is at 633 nm, from ε∞ in a finite field, with that spectrum's dispersion.", "check_against_measurements": {"summary": "Against measurements on dense films and bulk glasses of oxides and oxynitrides, this method's mean error, and its root-mean-square error in a change, were: density 1% low and 5% (45 cases); Young's modulus 18% low and 21% (29 cases); index 1% high and 3% (34 cases); dielectric constant κ 3% low and 37% (76 cases); Tauc gap 13% low and 23% (31 cases, and 1 with no value). Over amorphous materials of all sorts, they were 1% high and 2% for 50 bond lengths, and 1% high and 13% for 53 coordination numbers. No formation energy or thermal conductivity was compared.", "properties": {"density": {"bar": "met", "least_change_taken_as_resolved": "12%"}, "Young's modulus": {"bar": "missed, with an error in a change of 21% (23% among films), against a bar of 11% and 64% for predicting no change", "least_change_taken_as_resolved": "26%"}, "refractive index": {"bar": "missed, with an error in a change of 4.1% among films, against a bar of 3.5% and 19% for predicting no change", "least_change_taken_as_resolved": "7%"}, "dielectric constant κ": {"bar": "missed, with an error in a change of 37% (45% among films), against a bar of 15% and 90% for predicting no change", "least_change_taken_as_resolved": "57%"}, "Tauc gap": {"bar": "missed, with an error in a change of 23%, against a bar of 9% and 39% for predicting no change", "least_change_taken_as_resolved": "26%"}, "mean bond length": {"bar": "missed, with an error in a change of 2.7% among films, against a bar of 2% and 22% for predicting no change", "least_change_taken_as_resolved": "4%"}, "mean coordination number": {"bar": "missed, with an error in a change of 13% (15% among films), against a bar of 10% and 69% for predicting no change", "least_change_taken_as_resolved": "17%"}}}, "atoms_in_the_cell": {"B": 8, "O": 66, "Si": 25, "Zn": 4}, "density_g_per_cm3": 2.343, "youngs_modulus_gpa": 41.102, "mean_coordination": 3.757, "mean_bond_length_angstrom": 1.611, "formation_energy_ev_per_atom": -2.752, "static_dielectric_constant": 4.449, "refractive_index": 1.486, "tauc_gap_ev": 6.121, "bulk_modulus_gpa": 27.065, "shear_modulus_gpa": 16.482, "electronic_dielectric_constant": 2.183, "hse06_gap_between_levels_at_gamma_ev": 5.817, "failures": [], "structure_from_the_learned_potential": {"cubic_cell_side_angstrom": 11.461, "positions_angstrom": {"B": [[7.949, 1.142, 10.433], [7.33, 10.527, 2.814], [8.553, 1.125, 3.567], [8.592, 3.182, 2.111], [1.691, 8.481, 11.261], [6.521, 4.743, 8.158], [1.606, 10.541, 1.378], [11.286, 8.479, 3.404]], "O": [[0.425, 7.989, 11.187], [10.714, 9.129, 4.399], [8.728, 10.291, 9.147], [7.052, 7.306, 10.098], [2.163, 5.07, 10.371], [6.569, 5.557, 0.643], [5.531, 10.45, 11.063], [5.533, 8.041, 0.69], [7.116, 9.844, 1.66], [4.676, 6.212, 10.473], [9.405, 4.01, 1.368], [1.14, 4.821, 4.391], [1.844, 0.839, 10.018], [0.675, 7.373, 3.649], [2.12, 10.678, 2.637], [10.813, 3.288, 5.54], [10.683, 6.266, 5.635], [4.951, 9.172, 5.692], [3.974, 6.83, 6.507], [6.616, 1.164, 10.182], [2.052, 9.549, 0.551], [3.007, 2.056, 7.98], [7.819, 1.33, 7.439], [6.048, 5.32, 3.167], [9.567, 9.182, 11.412], [11.029, 8.808, 2.084], [6.091, 0.14, 6.004], [4.12, 11.197, 4.343], [7.644, 4.591, 5.172], [9.136, 2.227, 2.929], [2.095, 10.981, 7.753], [4.289, 0.192, 9.16], [2.807, 4.557, 7.105], [4.391, 1.489, 11.407], [10.636, 9.418, 7.43], [6.895, 3.49, 8.457], [10.97, 11.09, 10.14], [6.614, 10.213, 3.929], [10.671, 1.061, 7.146], [11.247, 2.086, 11.292], [5.992, 7.955, 7.743], [4.559, 10.265, 1.958], [7.252, 3.291, 1.984], [0.619, 2.389, 3.317], [2.674, 7.821, 10.58], [8.324, 10.361, 6.545], [4.967, 4.637, 5.441], [8.57, 8.022, 7.913], [2.845, 5.862, 1.019], [1.869, 2.603, 5.636], [8.722, 2.057, 9.768], [9.441, 3.419, 7.612], [8.559, 0.22, 11.254], [8.377, 1.094, 4.911], [8.239, 0.083, 2.755], [10.389, 5.488, 3.178], [0.384, 4.751, 1.041], [4.823, 3.654, 1.453], [6.299, 6.903, 5.295], [7.485, 5.721, 8.068], [9.965, 6.656, 0.855], [0.637, 3.245, 7.843], [5.208, 5.029, 8.0], [0.811, 0.076, 0.911], [2.411, 3.116, 0.84], [3.683, 1.362, 2.384]], "Si": [[10.396, 5.265, 1.574], [10.584, 8.159, 0.68], [3.858, 2.399, 1.159], [3.618, 11.259, 2.825], [2.785, 0.599, 8.688], [5.43, 10.533, 4.996], [7.683, 0.359, 6.193], [1.896, 4.616, 0.484], [2.118, 3.104, 7.173], [6.302, 5.338, 4.77], [9.485, 10.549, 10.552], [5.306, 7.737, 6.285], [4.203, 5.235, 6.744], [3.135, 6.312, 10.897], [8.211, 2.589, 8.329], [7.247, 7.275, 8.484], [9.048, 9.571, 7.754], [6.16, 4.487, 1.801], [0.492, 0.726, 10.876], [5.664, 9.626, 0.974], [0.062, 6.005, 4.238], [5.993, 6.796, 11.224], [0.772, 3.233, 4.618], [5.193, 0.448, 10.458], [10.805, 2.626, 7.082]], "Zn": [[0.28, 11.031, 7.519], [0.047, 2.261, 1.631], [10.703, 8.167, 5.994], [9.335, 4.81, 5.827]]}}, "structure_relaxed_by_dft": {"cubic_cell_side_angstrom": 11.429, "positions_angstrom": {"B": [[7.927, 1.19, 10.437], [7.305, 10.506, 2.831], [8.534, 1.124, 3.608], [8.563, 3.171, 2.132], [1.671, 8.474, 11.235], [6.455, 4.707, 8.137], [1.604, 10.558, 1.364], [11.32, 8.475, 3.437]], "O": [[0.411, 7.957, 11.211], [10.873, 9.143, 4.488], [8.696, 10.241, 9.133], [7.039, 7.335, 10.107], [2.155, 5.076, 10.315], [6.554, 5.558, 0.644], [5.509, 10.426, 11.044], [5.476, 8.025, 0.721], [7.084, 9.819, 1.676], [4.667, 6.219, 10.431], [9.388, 3.967, 1.361], [1.163, 4.77, 4.336], [1.852, 0.784, 9.906], [0.694, 7.314, 3.606], [2.092, 10.683, 2.64], [10.788, 3.239, 5.468], [10.695, 6.214, 5.627], [4.908, 9.156, 5.694], [3.93, 6.819, 6.512], [6.587, 1.203, 10.211], [2.026, 9.547, 0.552], [3.027, 2.043, 7.916], [7.849, 1.227, 7.509], [6.001, 5.319, 3.159], [9.529, 9.177, 11.421], [10.975, 8.81, 2.134], [6.076, 0.127, 6.047], [4.091, 11.205, 4.363], [7.628, 4.604, 5.15], [9.087, 2.24, 2.982], [2.153, 10.924, 7.631], [4.316, 0.18, 9.101], [2.751, 4.536, 7.041], [4.32, 1.468, 11.362], [10.641, 9.362, 7.45], [6.833, 3.431, 8.327], [10.936, 11.048, 10.115], [6.569, 10.209, 3.94], [10.64, 0.994, 7.066], [11.263, 2.126, 11.148], [5.969, 7.935, 7.746], [4.532, 10.27, 1.973], [7.223, 3.295, 1.991], [0.616, 2.36, 3.236], [2.646, 7.831, 10.518], [8.32, 10.273, 6.521], [4.946, 4.627, 5.437], [8.558, 7.964, 7.911], [2.829, 5.889, 0.998], [1.866, 2.545, 5.576], [8.675, 2.137, 9.779], [9.401, 3.364, 7.532], [8.551, 0.253, 11.23], [8.35, 1.087, 4.953], [8.229, 0.082, 2.784], [10.349, 5.437, 3.185], [0.372, 4.766, 1.025], [4.805, 3.657, 1.406], [6.256, 6.893, 5.299], [7.422, 5.684, 8.115], [9.898, 6.653, 0.9], [0.622, 3.173, 7.776], [5.14, 5.005, 7.997], [0.853, 0.151, 0.872], [2.387, 3.135, 0.832], [3.671, 1.393, 2.389]], "Si": [[10.346, 5.246, 1.574], [10.536, 8.15, 0.728], [3.83, 2.405, 1.141], [3.59, 11.262, 2.843], [2.82, 0.57, 8.596], [5.394, 10.523, 5.017], [7.677, 0.313, 6.222], [1.882, 4.638, 0.465], [2.107, 3.064, 7.11], [6.27, 5.334, 4.761], [9.447, 10.525, 10.535], [5.266, 7.725, 6.295], [4.157, 5.218, 6.729], [3.122, 6.328, 10.838], [8.176, 2.567, 8.3], [7.223, 7.252, 8.493], [9.047, 9.509, 7.749], [6.133, 4.486, 1.795], [0.509, 0.735, 10.777], [5.629, 9.611, 0.994], [0.082, 5.956, 4.212], [5.969, 6.803, 11.209], [0.782, 3.184, 4.55], [5.174, 0.452, 10.427], [10.762, 2.562, 7.003]], "Zn": [[0.335, 10.965, 7.392], [0.112, 2.281, 1.525], [10.786, 8.095, 6.037], [9.329, 4.769, 5.783]]}}, "run_times": ["melt and quench on the learned potential PET-MAD-S 1.6 (with VASP's single points, to correct its pressure), 6 runs (98 to 103 atoms): 3,633 to 7,076 s each on 4 vCPUs (AMD EPYC, Intel Xeon).", "r²SCAN+rVV10 relaxation in VASP, 6 runs (98 to 103 atoms): 711 to 5,343 s each on 16 vCPUs (AMD EPYC).", "r²SCAN response to a field in VASP, 4 runs (98 to 103 atoms): 1,157 to 3,457 s each on 16 vCPUs (AMD EPYC).", "r²SCAN+rVV10 force constants in VASP, 4 runs (98 to 103 atoms): 1,461 to 2,132 s each on 16 vCPUs (AMD EPYC, Intel Xeon).", "r²SCAN+rVV10 elastic constants in VASP, 6 runs (98 to 103 atoms): 2,044 to 3,282 s each on 16 vCPUs (AMD EPYC, Intel Xeon).", "HSE06 levels in VASP, 4 runs (98 to 103 atoms): 172 to 299 s each on 16 vCPUs (AMD EPYC).", "r²SCAN optical spectrum in VASP, 4 runs (98 to 103 atoms): 503 to 984 s each on 16 vCPUs (AMD EPYC).", "r²SCAN response to a field in VASP (again, by damped steps, as the Born charges had missed their sum rule), 2 runs (98 to 103 atoms): 2,228 to 3,844 s each on 16 vCPUs (AMD EPYC)."]}